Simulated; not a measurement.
{"formula": "Cd3ZnS4", "space_group": "P-43m", "property": "dielectric response", "method": {"name": "r²SCAN perturbation theory, at 0 K", "program": "dft", "known_error": "In our tests against measurements, in r²SCAN, electronic permittivities of main-group and closed-shell compounds were typically 4% too high (65 crystals), and static ones under 20 were 4% off (85, mostly measured at room temperature)."}, "notes": ["The indices and the reflectance, at normal incidence, hold well below the gap and above the vibrations, and the polarisability is by Clausius and Mossotti's relation.", "Tensors have x along a and y in the plane of a and b, and a Born tensor is that of the atom at its site's listed position, with a row for each direction of the field.", "The listed frequencies are harmonic, at Γ and transverse, with each degenerate set given once. Stability away from Γ wasn't calculated.", "The static permittivity is for a cell that keeps its shape, so it leaves out any part from a piezoelectric strain.", "The remaining notes are on the crystal's structure and ground state.", "The gap in r²SCAN is typically 20 to 30% too narrow, by our tests."], "caution": "Some of these results are doubtful; see the notes after them.", "structure": {"cell": {"a": 5.753}, "sites": [["Cd", "3c", 0, 0.5, 0.5], ["Zn", "1a", 0, 0, 0], ["S", "4e", 0.2365, 0.2365, 0.2365]], "relaxed_in": "r²SCAN", "starting_structure": "a calculated one from the Materials Project"}, "values": {"static_permittivity": 9.06, "electronic_permittivity": 5.51, "ionic_permittivity": 3.55, "refractive_index": 2.35, "principal_refractive_indices": [2.347, 2.347, 2.347], "birefringence": 0.0, "reflectance_below_the_gap": 0.162, "electronic_polarisability_Å3_per_formula_unit": 27.3, "static_permittivity_tensor": [[9.06, 0, 0], [0, 9.06, 0], [0, 0, 9.06]], "electronic_permittivity_tensor": [[5.51, 0, 0], [0, 5.51, 0], [0, 0, 5.51]], "born_charges_e": [{"site": "Cd", "mean": 2.18, "tensor": [[2.0, 0, 0], [0, 2.26, 0], [0, 0, 2.26]]}, {"site": "Zn", "mean": 2.07}, {"site": "S", "mean": -2.15, "tensor": [[-2.15, -0.06, -0.06], [-0.06, -2.15, -0.06], [-0.06, -0.06, -2.15]]}], "infrared_active_frequencies_cm-1": [68, 165, 237, 278], "permittivity_that_each_adds": [0.04, 0.05, 3.36, 0.1], "other_optical_frequencies_cm-1": [55, 278, 294, 299], "highest_polar_longitudinal_frequency_cm-1": 307}, "ground_state": {"method": "r²SCAN", "program": "dft", "energy_above_hull_meV_per_atom": 13, "magnetic_order": "none"}, "notes_on_the_results": {"notes": ["The k-mesh may be coarse for the vibrations. It wasn't refined further, since a small error in their forces would change the static permittivity by under 4%.", "Of the 3.55 that the ions add to the mean permittivity, 3.36 comes from the vibration at 237 cm⁻¹ (kinetic energy 75% S and 16% Cd). The polar vibrations' mean frequency, weighted by what each adds and taken over inverse squares, is 238 cm⁻¹. That leaves out those under 237 cm⁻¹, which together add only 0.09.", "The lowest optical vibration's kinetic energy is 87% Cd and 13% S, and the highest one's 100% S."]}, "run_times": {"this_property": ["r²SCAN DFPT Γ-point phonons, permittivity and Born charges with their ground state (8 atoms, 5×5×5 k-mesh, further k-points of its own for the field's response): 21 s on 16 vCPUs (AMD EPYC)."]}}